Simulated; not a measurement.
{"formula": "C2H2O4", "space_group": "P2_1/c", "property": "orbital make-up of the electronic states", "method": {"name": "r²SCAN+rVV10, with Löwdin's projections of the states", "program": "our DFT code", "known_error": "In our tests on 61 crystals, our DFT code and VASP agreed within 0.05 eV on a centre and 1 point on a share nine times in ten, but another choice of orbitals often changes a share by 10 to 60% of itself, and typically moves a centre by 0.1 eV, or by 0.3 for an early metal's d and 0.7 for a metal's p."}, "notes": ["Our DFT code projects the states on free atoms' orbitals, made orthogonal by Löwdin's method, and our own script averages over energy, so counts and shares are approximate.", "A shell's centre is the mean energy of the middle 80% of its filled states, over all its element's atoms, and its marks are the means around their 10% and 90% points. Its count includes its share of the bonds, so a formally empty shell has one too.", "Energies are from the valence-band top, and states are counted down to −12 eV. A shell may have gaps between its marks, so its centre is a mean and needn't be a level. Weight in a distant band can pull a mark far out, and the centre too.", "The shares of the highest filled and the lowest empty state are means over any states that are degenerate with them. Those within 0.3 eV can differ, since a flatter band nearby can outweigh that state.", "The rest of the states lies in shells that aren't named, such as most elements' outer s, or in no orbital, as between the atoms.", "The remaining notes are on the crystal's structure and ground state.", "In a crystal of molecules, the gap in r²SCAN+rVV10 was typically 35 to 45% narrower than by G₀W₀ in our tests."], "caution": "Some of these results are doubtful; see the notes after them.", "values": {"filled_shells": {"C 2p": {"electrons_per_atom": 1.7, "centre_eV": -6.04, "lower_mark_eV": -10.0, "upper_mark_eV": -3.3}, "H 1s": {"electrons_per_atom": 0.4, "centre_eV": -7.89, "lower_mark_eV": -10.1, "upper_mark_eV": -3.6}, "O 2p": {"electrons_per_atom": 4.6, "centre_eV": -3.76, "lower_mark_eV": -8.1, "upper_mark_eV": -1.0}}, "shares_within_0.3_eV_of_the_valence_band_top_percent": {"O 2p": 87, "C 2p": 7, "the rest": 6}, "shares_within_0.3_eV_of_the_conduction_band_bottom_percent": {"C 2p": 48, "O 2p": 47, "the rest": 5}, "shares_of_the_highest_filled_state_percent": {"O 2p": 86, "C 2p": 8, "the rest": 6}, "shares_of_the_lowest_empty_state_percent": {"C 2p": 48, "O 2p": 47, "the rest": 5}}, "structure": {"cell": {"a": 5.262, "b": 5.755, "c": 5.3, "beta": 117.01}, "sites": [["C", "4e", 0.1446, 0.0025, -0.0015], ["H", "4e", 0.4731, 0.1034, 0.8019], ["O", "4e", 0.177, 0.1081, 0.815], ["O", "4e", 0.3397, 0.6109, 0.7087]], "relaxed_in": "r²SCAN+rVV10", "starting_structure": "a measured one from the Crystallography Open Database"}, "ground_state": {"method": "r²SCAN+rVV10", "program": "our DFT code", "energy_above_hull_meV_per_atom": 93, "magnetic_order": "none"}, "notes_on_the_results": {"notes": ["What a shell has below the lowest energy that is counted, as in the 2s bands of N, O and F, is left out, so its count can be short. That limit may run through a band here, so the marks and centres of H 1s may depend on it.", "The remaining notes are on the crystal's structure and ground state.", "Its volume ends 9% smaller than in the measured structure from which it began. The calculation leaves out thermal and zero-point expansion."]}, "run_times": {"this_property": ["Our DFT code, r²SCAN+rVV10 single point with density of states (16 atoms, 180 k-points, 1,440-point k-mesh for the density of states): 25 s on 16 vCPUs (Intel Xeon)."]}}